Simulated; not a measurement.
{"formula": "NaTeO2Br", "space_group": "P2_1/m", "property": "refractive index and optical absorption", "method": {"name": "r²SCAN by independent particles, moved to HSE06's gap, without excitons, local fields, phonons or spin–orbit coupling", "program": "dft", "known_error": "In our tests on 54 crystals with direct gaps over 1.2 eV, it missed the refractive index measured below the gap by 3% on average, while Abbe numbers were about a quarter too high, and absorption near the edge was often only half the measured."}, "notes": ["If p, d or f levels of Te form a band edge, spin–orbit coupling mixes them, which can brighten a weak or forbidden transition, though not one that parity forbids.", "The onsets share the error of HSE06's gap. In our tests on 150 semiconductors to which it gave 1 to 4 eV, HSE06 missed the measured gap by 0.3 eV on average, and was up to about 1 eV too narrow in ionic ones.", "Coordinates of k are in the reciprocal axes of the conventional cell.", "The remaining notes are on the crystal's structure and ground state.", "The gap in r²SCAN is typically 20 to 30% too narrow, by our tests."], "caution": "Some of these results are doubtful; see the notes after them.", "structure": {"cell": {"a": 6.796, "b": 4.059, "c": 7.431, "beta": 101.91}, "sites": [["Na", "2e", 0.181, 0.25, 0.4209], ["Te", "2e", 0.1592, 0.25, 0.9105], ["Br", "2e", 0.5279, 0.25, 0.7353], ["O", "2e", 0.0133, 0.25, 0.6757], ["O", "2e", 0.9414, 0.25, 0.0677]], "relaxed_in": "r²SCAN", "starting_structure": "a calculated one from the Alexandria database"}, "values": {"refractive_index_at_long_wavelengths": 2.02, "electronic_permittivity": 4.06, "refractive_index_at_589_nm": 2.1, "refractive_index_at_589_nm_by_polarisation": {"at 46° from c": 1.97, "along b": 2.06, "at 34° from a": 2.25}, "birefringence_at_long_wavelengths": 0.23, "birefringence_at_589_nm": 0.279, "abbe_number": 16, "onset_of_direct_absorption_at_1_per_μm_eV": 3.82, "onset_above_band_gap_eV": 0.51, "onset_of_direct_absorption_at_10_per_μm_eV": 3.88, "direct_absorption_at_589_nm_per_μm": 0, "efficiency_of_an_ideal_solar_cell_0.5_μm_thick_by_direct_absorption_percent": 0.2}, "ground_state": {"method": "r²SCAN", "program": "dft", "energy_above_hull_meV_per_atom": 74, "magnetic_order": "none"}, "notes_on_the_results": {"notes": ["Every transition is moved up by 0.65 eV, which makes the least direct gap 3.82 eV, as in HSE06. The band gap in HSE06 is 3.31 eV, and without phonons nothing is absorbed between the two.", "The transition across r²SCAN's least direct gap, at a point near k = (0.12, 0.33, −0.37), is weak: its Kane energy 2|p|²/m is 0.34 eV, as a mean over polarisations. The first transition at that point whose mean Kane energy is 1 eV or more lies 1.15 eV higher. But absorption is strong just above that gap, so the transition across the least direct gap doesn't describe the edge.", "The polarisations' onsets lie close together: their spread, from where one reaches 1 per μm to where all do, is 0.01 eV.", "Up to 11 eV, the mean ε₂, smoothed by 0.1 eV, has peaks of 6.2 at 5.8 eV and 4.1 at 10.0 eV.", "Spin–orbit coupling, which is left out, narrows the least direct gap by 0.11 eV, and may move the onsets by as much."]}, "run_times": {"this_property": ["HSE06 single point with band energies (10 atoms, 50 k-points, bands at 8 k-points): 14 s on 16 vCPUs (Intel Xeon).", "r²SCAN single point with independent-particle optics (10 atoms, 80 k-points, 84 bands, k·p interpolation between the k-points): 55 s on 4 vCPUs (Intel Xeon).", "r²SCAN single point with independent-particle optics (10 atoms, 80 k-points, 1 k-point for the optics, 19 empty bands): 21 s on 4 vCPUs (Intel Xeon).", "Together these used 8.8 vCPU-minutes."]}}